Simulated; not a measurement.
{"formula": "La4CoSnSb", "space_group": "Cmcm", "property": "electric field gradients and quadrupole couplings", "method": {"name": "r²SCAN", "program": "dft", "known_error": "In our tests on 74 crystals, 83 quadrupole couplings of various elements lay typically 10% from the measured ones, and within 25% four times in five, though small ones can be far off."}, "notes": ["The gradients are for atoms at rest. Vzz is the tensor's principal value of largest size. A coupling is the size of eQVzz/h, for the isotope's tabulated quadrupole moment Q (Stone, IAEA, INDC(NDS)-0833, 2021). A site's number counts its element's sites in the structure's order.", "Spin–orbit coupling is left out, which can move the gradients at and beside Sn and Sb. In our tests it moved some heavy elements' by next to nothing, and Bi's in Bi₂Se₃ by over half.", "The remaining notes are on the crystal's structure and ground state.", "r²SCAN puts the magnetic metals Cr, Fe and Co too low in energy beside many of their compounds, so one that has been made can seem unstable, most of all where that element is among its competing phases."], "caution": "Some of these results are doubtful; see the notes after them.", "structure": {"cell": {"a": 7.057, "b": 17.707, "c": 7.064}, "sites": [["La", "4c", 0, 0.0756, 0.25], ["La", "4c", 0, 0.4218, 0.25], ["La", "8d", 0.25, 0.25, 0], ["Co", "4c", 0, 0.251, 0.25], ["Sn", "4c", 0, 0.8908, 0.25], ["Sb", "4c", 0, 0.6089, 0.25]], "relaxed_in": "r²SCAN", "starting_structure": "a calculated one from the Alexandria database"}, "values": {"sites": {"La1": {"Vzz_1e21_V_per_m2": -11.4, "asymmetry": 0.52, "isotope": "139La", "quadrupole_coupling_size_MHz": 56.7, "highest_NQR_line_MHz": 11.8}, "La2": {"Vzz_1e21_V_per_m2": -10.3, "asymmetry": 0.63, "isotope": "139La", "quadrupole_coupling_size_MHz": 51.4, "highest_NQR_line_MHz": 10.5}, "La3": {"Vzz_1e21_V_per_m2": 28.4, "asymmetry": 0.58, "isotope": "139La", "quadrupole_coupling_size_MHz": 142, "highest_NQR_line_MHz": 29.3}, "Co": {"Vzz_1e21_V_per_m2": -13.3, "asymmetry": 0.0, "isotope": "59Co", "quadrupole_coupling_size_MHz": 135, "highest_NQR_line_MHz": 28.8}, "Sn": {"Vzz_1e21_V_per_m2": -3.7, "asymmetry": 0.13}, "Sb": {"Vzz_1e21_V_per_m2": -3.43, "asymmetry": 0.25, "Vzz_axis": "along b (towards a neighbouring La)", "isotope": "121Sb", "quadrupole_coupling_size_MHz": 45.1, "highest_NQR_line_MHz": 13.4}}}, "ground_state": {"method": "r²SCAN", "program": "dft", "energy_above_hull_meV_per_atom": 28, "magnetic_order": "none"}, "notes_on_the_results": {"notes": ["By Löwdin's projections, Sb's p orbital along the axis of Vzz holds 1.32 electrons, and the two across it 1.32 each on average. These counts move charge from anions to cations, so they compare only between sites with like neighbours, and to about 0.03 electron. In our tests an imbalance of under 0.2 electron followed the gradient poorly.", "At La1, La2, La3, Co and Sn, a coarser mesh of k-points may change the gradient by up to a quarter, or by 0.04 × 10²¹ V/m² where it is small."]}, "run_times": {"this_property": ["r²SCAN single point with electric field gradients, 2 runs (14 atoms): 18 s (200 k-points) and 34 s (480 k-points) on 16 vCPUs (AMD EPYC).", "r²SCAN single point (14 atoms, 200 k-points): 27 s on 16 vCPUs (AMD EPYC).", "Together these used 21 vCPU-minutes."]}}